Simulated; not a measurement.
{"formula": "NaBH4", "space_group": "P4_2/nmc", "property": "point defect", "of": {"defect": "Eu on Na's site"}, "method": {"name": "r²SCAN supercell at one k-point, searched from several starting structures in PBEsol, corrected for its size, and set against HSE06's band edges", "program": "VASP 6.6.1, with our DFT code for the band edges and the permittivity, and pydefect 0.10.1 for the correction", "known_error": "Levels of a 4f shell weren't checked against measurement, but in r²SCAN Eu's lay 1.1 and 2.9 eV nearer the valence band, in two crystals, than an empirical model of spectra puts them; formation energies were 0.5 eV off for Schottky and Frenkel pairs, nearly all in halides, and a like calculation of neutral oxygen vacancies was 0.8 eV off."}, "notes": ["Charges from +6 to −4 were calculated, in a supercell of 96 atoms whose images lie 10.4 Å apart. There, at one mean-value k-point, away from Γ, VASP relaxed 40 defect structures with PBEsol, and then, with r²SCAN, the best at each charge that the defect held. A relaxation stops, often at its first step in the second functional, once it is predicted to gain under 4 meV more in the first or 8 meV in the second, and that gain is counted. One that runs out of steps may have up to 50 meV left. The size correction (after Kumagai and Oba) uses a static permittivity of 4.9 to 7.6 by axis.", "Each charge's spin was set by Hund's rule. Only the nearest neighbours are listed, so longer bonds may be left out.", "The remaining notes are on the crystal's structure and ground state.", "The gap in r²SCAN is typically 20 to 30% too narrow, by our tests."], "caution": "Some of these results are doubtful; see the notes after them.", "values": {"stable_charges": null, "transition_levels": null, "formation_energy_with_fermi_level_at_valence_band_top_eV": null, "formation_energy_with_fermi_level_in_mid_gap_eV": null}, "structure": {"origin_choice": 2, "cell": {"a": 4.294, "c": 5.802}, "sites": [["Na", "2a", 0.75, 0.25, 0.75], ["B", "2b", 0.75, 0.25, 0.25], ["H", "8g", 0.25, 0.5175, 0.6295]], "relaxed_in": "r²SCAN", "starting_structure": "a calculated one from the Materials Project"}, "ground_state": {"method": "r²SCAN", "program": "our DFT code", "energy_above_hull_meV_per_atom": 0, "magnetic_order": "none"}, "notes_on_the_results": {"notes": ["The band edges are HSE06's, by our DFT code, 7.6 eV apart. Aligned by the mean electrostatic potential, HSE06's valence-band top lies 0.55 eV below r²SCAN's, and its conduction-band bottom 0.25 eV above r²SCAN's, whose gap is 6.82 eV with the supercell's settings. Unless it is said below, a deep level stays put while those edges move, so its depth changes by that edge's shift.", "The defect's levels aren't settled, since at a charge of +5 and +4 the whole cell rearranged. Started from the same rearrangement, the perfect supercell gains nothing that matters in PBEsol, so the rearrangement is the defect's own, and reaches too far for this cell.", "The study goes on without counting those runs of the defect, so none of the numbers below is settled. That leaves no calculated state at a charge of +5 and +4, though one there may be stable. It may lie far lower, so any formation energy below may be far too high, and any charge beyond those that were calculated is a guess. As the Fermi level rises through the gap, the defect's charge goes from +3 to +2, then +1, then 0, then −1. (+3/+2) lies 0.38 eV above the valence-band top and 7.24 eV below the conduction-band bottom. (+2/+1) lies 1.49 eV above the valence-band top and 6.13 eV below the conduction-band bottom. (+1/0) lies 6.14 eV above the valence-band top and 1.48 eV below the conduction-band bottom. (0/−1) lies 7.16 eV above the valence-band top and 0.46 eV below the conduction-band bottom.", "At a charge of +2, with six unpaired electrons and 96% of the atoms' spin on one Eu, it has 12 H at 2.36 to 2.41 Å and 2 B at 2.83 to 2.87 Å, where Na had 12 H at 2.42 to 2.53 Å and 2 B at 2.90 Å. At a charge of +1, with seven unpaired electrons and 99% of the atoms' spin on one Eu, it has 12 H at 2.44 to 2.51 Å and 2 B at 2.94 Å, where Na had 12 H at 2.42 to 2.53 Å and 2 B at 2.90 Å. At a charge of +3, with five unpaired electrons and 87% of the atoms' spin on one Eu, it has 12 H at 2.31 to 2.46 Å and 2 B at 2.82 to 2.89 Å, where Na had 12 H at 2.42 to 2.53 Å and 2 B at 2.90 Å, and 3 H atoms have moved 0.8 to 1.0 Å off their sites. At a charge of 0, with eight unpaired electrons and 98% of the atoms' spin on one Eu, it has 12 H at 2.46 to 2.53 Å and 2 B at 2.96 Å, where Na had 12 H at 2.42 to 2.53 Å and 2 B at 2.90 Å. At a charge of −1, with seven unpaired electrons and 99% of the atoms' spin on one Eu, it has 12 H at 2.46 to 2.52 Å and 2 B at 2.95 Å, where Na had 12 H at 2.42 to 2.53 Å and 2 B at 2.90 Å.", "Formation energy, not settled: 0.59 eV with the Fermi level in mid-gap (−5.08 eV at the valence-band top and 2.46 eV at the conduction-band bottom), with chemical potentials, counted from the elements at 0 K, of −2.13 eV for Eu and −0.10 eV for Na, in equilibrium with solid EuB₆ from the Materials Project, solid NaH from the Materials Project and solid Na₂B₁₂H₁₂ from the Materials Project. By these energies the crystal can't form from H₂ at 1000 K and 1 bar (−0.71 eV for H), so the growth that needs the least of that gas is taken, whether or not it is the best. Where the energy is below zero, the defect would form until it had moved the Fermi level.", "At a charge of +2 the defect can capture an electron from the conduction-band bottom, which frees 6.13 eV. Its luminescence isn't settled, since its levels aren't, so these numbers are only for information. The atoms then move, by 1.4 amu^½ Å in mass-weighted distance, and give 0.80 eV to phonons, so the emission peaks at 5.33 eV. Of that relaxation, 0.48 eV is the correction for the cell's size, mostly for the ions' polarisation beyond it. The motion and its forces are only those within the cell. By the forces that set off that motion, the phonons' mean energy is 107 meV, and so the Huang–Rhys factor is 7.5. That makes the band 0.69 eV wide at half its height in the cold, and 0.70 eV at 300 K. The two states' parabolas cross 8.9 eV up, which is the classical barrier to capture without light. Any error in HSE06's gap passes into these energies.", "At a charge of +6, +5 and +4 at least one starting structure didn't settle, or rearranged the whole cell, and is left out. Where Eu has a partly filled d or f shell, its levels are less sure, since r²SCAN misplaces such a shell. Spin–orbit coupling is left out, though it is strong in the f shell of Eu.", "These further numbers aren't settled. States at a charge of +5 and +4 aren't counted, since the whole cell rearranged. If they are counted, then by r²SCAN's own states, at +5, +4, +3, +2, +1, 0, −1, −2, −3 and −4, (+4/+2) lies 1.36 eV above the valence-band top, and the uncounted state at a charge of +5 misses being stable by 5.42 eV."]}, "run_times": {"this_property": ["Our DFT code, r²SCAN single point, 2 runs (12 atoms): 5 s (96 k-points) and 5 s (360 k-points) on 4 vCPUs (Intel Xeon).", "Our DFT code, HSE06 single point with band energies (12 atoms, 54 k-points, bands at 4 k-points): 10 s on 16 vCPUs (AMD EPYC).", "Our DFT code, r²SCAN single point with band energies (12 atoms, 245 k-points, bands at 4 k-points): 4 s on 4 vCPUs (AMD EPYC).", "Our DFT code, r²SCAN DFPT Γ-point phonons, permittivity and Born charges with their ground state (12 atoms, 96 k-points, further k-points of its own for the field's response): 17 s on 4 vCPUs (Intel Xeon Platinum 8488C).", "pydefect, finite-size charge corrections, 49 runs: 2 to 4 s each on 4 vCPUs, summing to 1.9 min.", "Its runs, timed or not, include those on the perfect crystal, and any on an element, but not those behind its hull of competing phases."]}}